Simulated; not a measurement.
{"formula": "C30H35N3O4", "space_group": "P1", "property": "refractive index and optical absorption", "method": {"name": "r²SCAN+rVV10 by independent particles, moved to HSE06's gap, without excitons, local fields, phonons or spin–orbit coupling", "program": "dft", "known_error": "In our tests on three crystals of molecules or rare-gas atoms the refractive index was 6 to 9% too high, partly because their relaxed cells are denser than the measured ones."}, "notes": ["Local fields, which are strong in a molecule or a molecular ion, would lower the index most along its bonds, and can halve the birefringence, though they hardly changed a carbonate's.", "The onsets rest on HSE06's gap, which is too narrow in such crystals, and leave out excitons, which lower a real edge and so take back much of that error, or reverse it. In our two tests, that gap lay 0.3 and 0.4 eV above the measured edge of absorption.", "Coordinates of k are in the reciprocal axes of the conventional cell.", "The remaining notes are on the crystal's structure and ground state.", "In a crystal of molecules, the gap in r²SCAN+rVV10 was typically 35 to 45% narrower than by G₀W₀ in our tests."], "structure": {"cell": {"a": 7.16, "b": 9.387, "c": 9.357, "alpha": 103.71, "beta": 93.49, "gamma": 94.05}, "sites": [["C", "1a", 0, 0, 0], ["C", "1a", 0.003, 0.1302, 0.9297], ["C", "1a", 0.0949, 0.4909, 0.6982], ["C", "1a", 0.1347, 0.4552, 0.9485], ["C", "1a", 0.1551, 0.3647, 0.1861], ["C", "1a", 0.1756, 0.6198, 0.0333], ["C", "1a", 0.2225, 0.3477, 0.0317], ["C", "1a", 0.2784, 0.3019, 0.2852], ["C", "1a", 0.3663, 0.6565, 0.1175], ["C", "1a", 0.4001, 0.4476, 0.7942], ["C", "1a", 0.3952, 0.8587, 0.7145], ["C", "1a", 0.4344, 0.384, 0.0406], ["C", "1a", 0.441, 0.795, 0.201], ["C", "1a", 0.4598, 0.2795, 0.269], ["C", "1a", 0.4606, 0.7516, 0.6039], ["C", "1a", 0.4764, 0.5423, 0.1199], ["C", "1a", 0.5021, 0.3576, 0.8843], ["C", "1a", 0.5062, 0.9178, 0.8458], ["C", "1a", 0.5558, 0.3127, 0.1403], ["C", "1a", 0.5727, 0.2238, 0.3751], ["C", "1a", 0.6185, 0.8132, 0.2774], ["C", "1a", 0.6411, 0.1289, 0.5583], ["C", "1a", 0.638, 0.7043, 0.6249], ["C", "1a", 0.6467, 0.5569, 0.2007], ["C", "1a", 0.6849, 0.8721, 0.8678], ["C", "1a", 0.7274, 0.6948, 0.2774], ["C", "1a", 0.7488, 0.7649, 0.7552], ["C", "1a", 0.7657, 0.2265, 0.3924], ["C", "1a", 0.8036, 0.9303, 0.0109], ["C", "1a", 0.9864, 0.8439, 0.4199], ["H", "1a", -0.0181, 0.4302, 0.9368], ["H", "1a", 0.0114, 0.3143, 0.176], ["H", "1a", 0.086, 0.9184, 0.9383], ["H", "1a", 0.0706, 0.0375, 0.1114], ["H", "1a", 0.0666, 0.6483, 0.1099], ["H", "1a", 0.1303, 0.8295, 0.4539], ["H", "1a", 0.129, 0.4441, 0.5853], ["H", "1a", 0.132, 0.6103, 0.7215], ["H", "1a", 0.1422, 0.4809, 0.238], ["H", "1a", 0.1764, 0.2274, 0.6918], ["H", "1a", 0.1595, 0.6883, 0.9543], ["H", "1a", 0.2173, 0.2755, 0.3804], ["H", "1a", 0.2732, 0.1421, 0.5538], ["H", "1a", 0.2593, 0.8997, 0.6988], ["H", "1a", 0.3629, 0.8912, 0.2079], ["H", "1a", 0.3758, 0.7048, 0.5011], ["H", "1a", 0.433, 0.4152, 0.6788], ["H", "1a", 0.4462, 0.5656, 0.8342], ["H", "1a", 0.4518, 1, 0.9317], ["H", "1a", 0.4769, 0.2404, 0.8308], ["H", "1a", 0.618, 0.2161, 0.079], ["H", "1a", 0.631, 0.0747, 0.6477], ["H", "1a", 0.6534, 0.3886, 0.892], ["H", "1a", 0.6723, 0.9224, 0.3388], ["H", "1a", 0.6898, 0.6201, 0.5397], ["H", "1a", 0.7275, 1.009, 0.0864], ["H", "1a", 0.8191, 0.8391, 0.0639], ["H", "1a", 0.8742, 0.2708, 0.3367], ["H", "1a", 0.8869, 0.7279, 0.7708], ["H", "1a", 0.942, 0.1516, 0.547], ["H", "1a", 0.9125, 0.89, 0.5166], ["H", "1a", 0.9033, 0.2078, -0.0218], ["H", "1a", 0.9622, 0.0938, 0.811], ["H", "1a", 0.9437, 0.4701, 0.7037], ["H", "1a", 0.9877, 0.9189, 0.3463], ["O", "1a", 0.1594, 0.1387, 0.6085], ["O", "1a", 0.1896, 0.1988, 0.9477], ["O", "1a", 0.7174, 0.4245, 0.1959], ["O", "1a", 0.9024, 0.7016, 0.3455], ["N", "1a", 0.1963, 0.4202, 0.7976], ["N", "1a", 0.4968, 0.1617, 0.481], ["N", "1a", 0.8061, 0.1666, 0.5089]], "relaxed_in": "r²SCAN+rVV10", "starting_structure": "a measured one from the Crystallography Open Database"}, "values": {"refractive_index_at_long_wavelengths": 1.73, "electronic_permittivity": 2.98, "refractive_index_at_589_nm": 1.76, "refractive_index_at_589_nm_by_polarisation": {"at 35° from c": 1.65, "at 41° from b": 1.74, "at 25° from a": 1.89}, "birefringence_at_long_wavelengths": 0.205, "birefringence_at_589_nm": 0.237, "abbe_number": 27, "onset_of_direct_absorption_at_1_per_μm_eV": 4.42, "onset_above_band_gap_eV": 0.03, "onset_of_direct_absorption_at_10_per_μm_eV": 4.48, "direct_absorption_at_589_nm_per_μm": 0, "efficiency_of_an_ideal_solar_cell_0.5_μm_thick_by_direct_absorption_percent": 0.0}, "ground_state": {"method": "r²SCAN+rVV10", "program": "dft", "energy_above_hull_meV_per_atom": 176, "magnetic_order": "none"}, "notes_on_the_results": {"notes": ["Every transition is moved up by 0.88 eV, which makes the least direct gap 4.42 eV, as in HSE06. The band gap in HSE06 is 4.39 eV, and without phonons nothing is absorbed between the two.", "The transition across r²SCAN+rVV10's least direct gap, at the zone-boundary point k = (0, 0.5, −0.5), is weak: its Kane energy 2|p|²/m is 0.38 eV, as a mean over polarisations. The first transition at that point whose mean Kane energy is 1 eV or more lies 0.35 eV higher. But absorption is strong just above that gap, so the transition across the least direct gap doesn't describe the edge.", "Some polarisation reaches 1 per μm at 4.42 eV, and at 4.72 eV all of them do, a spread of 0.30 eV. The first polarisation lies at 36° from b and the last at 39° from b, 63° apart. In between, the strongest absorption falls back to 0.05 per μm, at 4.65 eV.", "Up to 11 eV, the mean ε₂, smoothed by 0.1 eV, has 5 peaks, of which the lowest in energy and the most prominent are 2.2 at 4.8 eV, 2.4 at 5.5 eV, 3.6 at 6.2 eV and 1.3 at 7.4 eV.", "The remaining notes are on the crystal's structure and ground state.", "Its volume ends 6% smaller than in the measured structure from which it began. The calculation leaves out thermal and zero-point expansion."]}, "run_times": {"this_property": ["HSE06 single point with band energies (72 atoms, 12 k-points, bands at 6 k-points): 41 s on 32 vCPUs (Intel Xeon).", "r²SCAN+rVV10 single point with independent-particle optics (72 atoms, 36 k-points, 255 bands, k·p interpolation between the k-points): 69 s on 16 vCPUs (Intel Xeon).", "r²SCAN+rVV10 single point with independent-particle optics (72 atoms, 36 k-points, 1 k-point for the optics, 103 empty bands): 61 s on 16 vCPUs (Intel Xeon).", "Together these used 57 vCPU-minutes."]}}